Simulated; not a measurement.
{"formula": "PuPd3", "space_group": "Pm-3m", "property": "magnetic ground state among collinear orders", "method": {"name": "r²SCAN", "program": "dft", "known_error": "On compounds of Ce, Yb and the actinides in our tests, it told rightly whether a magnet has a net moment or is an antiferromagnet in 29 of 41, and gave moments to 30 of 43 that have no magnetic order."}, "notes": ["The moments are spins alone, and a site's is that within a sphere whose radius is about 0.4 of its atom's shortest bond.", "The values with spin–orbit coupling rest on a further run, with no atom moved and the spins started along c. All the others leave it out.", "A partly filled 5f shell has several states in r²SCAN, and a calculation can end in one that is up to 0.1 eV per atom above the lowest, with another gap and another ranking of the magnetic orders. In our tests, r²SCAN's volumes for metals with moments on plutonium ran from 6% too small to 10% too large.", "The moments on plutonium are the spins alone, without the orbital moment, which opposes the spin and is usually as large or larger. The real moments on plutonium, and their order, may be quite different, and in many such metals they vanish. With five 5f electrons plutonium's real moment is about 1 μB at most, and with six it is zero, so a larger spin here doesn't mean a larger real moment.", "The fillings of the 5f orbitals in these states weren't compared, so some of the difference between them may not be a coupling of the spins.", "DFT can miss strong correlation in the 5f bands of plutonium, so the real states at the Fermi level may be quite different.", "r²SCAN can give a metal moments that are too large, or that the real one lacks, and can choose the wrong order."], "caution": "Some of these results are doubtful; see the notes after them.", "values": {"magnetic_order": "antiferromagnetic", "kind_of_order_is_decided_in_this_method": true, "net_moment_μB_per_formula_unit": 0.0, "site_moments_μB": {"Pu": [4.62, -4.62], "Pd": [0.03, -0.03, 0.0]}, "with_spin_orbit": {"sizes_of_spin_moments_μB": {"Pu": 4.34}}, "without_it_on_the_same_k_points": {"sizes_of_spin_moments_μB": {"Pu": 4.56}}, "list_of_orders": [{"order": "the ground state's order (spins opposed in 1/3 of the Pu–Pu pairs at 4.13 Å)", "energy_meV_per_magnetic_atom": -82}, {"order": "spins opposed in 2/3 of the Pu–Pu pairs at 4.13 Å", "energy_meV_per_magnetic_atom": -36}, {"order": "parallel spins", "energy_meV_per_magnetic_atom": 0}, {"order": "spins opposed in all of the Pu–Pu pairs at 4.13 Å", "energy_meV_per_magnetic_atom": 89}]}, "structure": {"cell": {"a": 4.137}, "sites": [["Pu", "1a", 0, 0, 0], ["Pd", "3c", 0, 0.5, 0.5]], "relaxed_in": "r²SCAN", "starting_structure": "a measured one from the Crystallography Open Database"}, "measured": ["The measured magnetic order is antiferromagnetic, in a G-type pattern, by neutron diffraction, at low temperature (quoted by Le et al., arXiv:1011.2160, 2010).", "The measured ordered moment of its Pu atoms is 0.8 μB, below 24 K, by neutron diffraction (Nellis et al., Physical Review B, 1974). In Pu the orbital moment opposes the spin and is often the larger, so the measured moment can't be compared with a calculated spin, and any nearness of the two is chance.", "A real order can be non-collinear, or repeat over a longer distance than any of the few arrangements that are calculated.", "An ordered moment that is measured by neutrons includes the orbital part, and in an antiferromagnet is lowered by zero-point fluctuations of the spins, while a calculated one is the spin within a sphere."], "ground_state": {"method": "r²SCAN", "program": "dft", "energy_above_hull_meV_per_atom": 0}, "notes_on_the_results": {"notes": ["By their coarse meshes of k-points, the list's energies can be several meV off.", "Learned potentials relaxed some other structures of this formula and put them higher, and DFT didn't calculate them, so one may still be lower.", "Spins are opposed in 1/3 of the Pu–Pu pairs at 4.14 Å and in 2/3 at 5.85 Å. The spins form alternating (100) layers, 4.1 Å apart.", "This is the lowest state found from four collinear starts. The list's distances and energies, per Pu, are from rougher runs with fewer k-points, on the structure to which parallel spins first relaxed. With the two compared states relaxed and with the full k-points, this state lies 43 meV per Pu below parallel spins.", "Parallel spins gain 13.4 meV per Pu in another structure, to which an opposed order led, and the comparison allows for that. Much of that gain may come from another filling of the f orbitals, and not from the atoms' moves.", "Spin–orbit coupling takes the ground state's density of states at the Fermi level from 0.79 to 1.34 per eV per atom. So large a change may come from a sharp peak, and is then unreliable."]}}